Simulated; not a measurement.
{"material": "amorphous C₇₂H₂₈ at 2.044 g/cm³", "nominal_atomic_percent": {"C": 72.0, "H": 28.0}, "how_its_cells_were_made": "Learned potentials (NEPs) cooled 6 melts of about 121 atoms (starting temperature 4000 K) at 35 to 560 K/ps, at the stated density. Of several coolings of each, the amorphous one of lowest energy was annealed by the learned potential PET-MAD. The amorphous ones were 5 from NEP89. VASP, in r²SCAN+rVV10 without spin, then relaxed each glass's atoms at 0 K. Springs hindered gas molecules from forming while it was hot. The density is an input. So fast a quench leaves far more dangling bonds than a real film has, and the composition may really crystallise or unmix.", "remarks": ["Some of these results are doubtful; see the notes after them."], "cell": "Number 4 of 5. One cell's values scatter about the glass's.", "atoms_in_the_cell": {"C": 87, "H": 34}, "structure": {"method": "A learned potential's quench, last relaxed in r²SCAN+rVV10 by our DFT code.", "cubic_cell_side_angstrom": 9.571, "positions_angstrom": {"C": [[3.54, 0.94, 6.08], [4.6, 1.31, 5.27], [0.5, 8.42, 8.41], [5.07, 5.12, 1.12], [4.3, 2.35, 4.23], [9.46, 7.63, 2.42], [4.9, 1.44, 9.36], [4.58, 7.18, 6.92], [2.55, 5.94, 5.96], [4.43, 0.58, 0.9], [1.7, 8.85, 7.73], [3.83, 3.02, 1.9], [3.73, 6.23, 3.72], [5.87, 0.57, 5.23], [6.53, 7.21, 1.1], [6.71, 3.73, 7.47], [0.27, 4.39, 2.16], [3.91, 8.87, 0.82], [5.5, 2.86, 0.05], [6.9, 7.87, 5.28], [8.34, 1.3, 6.53], [5.41, 4.1, 5.35], [8.95, 3.79, 6.24], [9.04, 7.7, 0.96], [4.29, 3.77, 4.53], [0.39, 4.72, 5.6], [5.57, 3.69, 6.68], [2.99, 8.85, 8.09], [8.78, 8.81, 7.92], [7.84, 0.03, 3.89], [4.14, 9.2, 3.14], [3.51, 8.11, 9.27], [3.73, 5.99, 1.13], [7.24, 5.53, 4.51], [4.9, 3.64, 1.0], [1.65, 4.88, 6.25], [9.49, 1.72, 3.32], [7.65, 8.77, 8.91], [4.86, 1.01, 8.06], [0.13, 5.6, 4.54], [8.43, 7.27, 3.42], [6.65, 3.52, 8.9], [8.41, 5.79, 3.68], [3.17, 4.18, 2.46], [2.13, 1.3, 5.56], [5.99, 8.83, 5.82], [1.25, 6.31, 3.99], [7.65, 4.17, 0.07], [0.35, 9.0, 2.75], [3.86, 8.21, 2.11], [4.35, 2.08, 2.9], [7.78, 7.72, 0.44], [6.92, 0.94, 4.37], [9.25, 2.32, 6.15], [1.09, 2.34, 8.73], [6.96, 6.42, 5.66], [9.09, 0.41, 3.27], [6.44, 4.48, 4.39], [4.88, 8.47, 6.64], [1.17, 5.58, 1.64], [2.49, 6.37, 4.59], [8.81, 9.57, 6.74], [2.56, 4.99, 1.36], [3.75, 4.7, 3.58], [7.91, 4.4, 6.88], [1.07, 2.13, 2.55], [2.24, 4.18, 0.16], [3.16, 5.93, 8.3], [6.3, 5.7, 1.25], [1.1, 2.08, 6.29], [3.99, 0.01, 7.23], [1.33, 3.15, 0.26], [2.54, 4.69, 8.48], [7.79, 5.92, 6.9], [0.49, 3.05, 1.46], [0.56, 8.12, 0.18], [8.47, 4.95, 2.34], [7.72, 0.54, 0.11], [7.51, 4.84, 1.38], [7.72, 8.21, 4.18], [3.71, 6.89, 2.33], [1.04, 6.68, 2.6], [3.37, 6.41, 7.02], [1.98, 4.08, 7.36], [3.52, 6.74, 9.41], [1.48, 2.8, 7.49], [4.79, 0.79, 2.36]], "H": [[5.94, 6.13, 5.88], [1.51, 8.19, 0.69], [0.07, 9.33, 6.1], [5.7, 7.6, 0.53], [6.69, 8.69, 8.39], [1.53, 9.34, 6.8], [6.96, 0.59, 0.88], [6.53, 3.84, 3.51], [8.69, 0.59, 0.6], [0.65, 4.23, 3.16], [3.22, 9.52, 3.63], [7.61, 1.39, 9.01], [5.4, 6.54, 7.19], [4.78, 8.78, 3.9], [9.1, 2.64, 1.15], [8.83, 2.49, 3.69], [8.52, 4.47, 9.06], [4.62, 6.55, 4.27], [6.96, 1.97, 4.03], [5.88, 0.69, 2.45], [0.51, 1.44, 8.82], [4.65, 3.38, 7.17], [1.69, 0.43, 5.05], [1.4, 9.19, 2.58], [8.78, 6.4, 6.89], [0.76, 5.89, 0.68], [2.35, 1.95, 4.7], [3.17, 2.44, 1.26], [1.6, 1.3, 2.09], [5.46, 1.6, 7.39], [1.8, 2.73, 3.11], [7.29, 6.23, 7.82], [6.46, 7.65, 2.11], [7.41, 1.64, 6.96]]}}, "density": {"method": "It's an input.", "g_per_cm3": 2.04}, "pressure": {"method": "The static pressure at that density, in r²SCAN+rVV10 by our DFT code.", "known_error": "It was within 1.5 GPa of VASP's in 19 films. It depends on the quench, and isn't a prediction of a deposited film's stress.", "gpa": 4.4}, "thermal_conductivity": {"method": "Calculated by the harmonic theory of Allen and Feldman, in r²SCAN+rVV10 without spin, by our plane-wave PAW DFT code. That relaxed the cell's atoms again at its volume, to 0.003 eV/Å, and found its force constants by perturbation theory, at 500 eV and the k-point (¼, ¼, ¼). They were interpolated to 4×4×4 wavevectors. The long-ranged forces of the Born charges are left out in this cell, where the filled and empty levels at that k-point, which may be a defect's, lie within 0.5 eV, and the levels there are smeared by 0.05 eV. A mode's diffusivity sums its couplings to the others by the heat flux, and we gave that sum's delta function a Gaussian's standard deviation of 2.7 meV, which is four spacings of the lower half of the modes. The modes have Bose–Einstein statistics, and the structure is frozen at every temperature. Anharmonicity, the long free paths of sound waves, any electrons' heat and a film's interfaces are left out.", "known_error": "It failed its check, and can read far too low. For 17 films of silicon nitride, silicon and carbon at room temperature, it gave a median 0.7 of the measured value, and 0.4 to 1.0 for eight in ten. It told them apart no better than one constant does. Hydrogenated silicon came out at a third of the measured value, and a bulk diamond-like carbon at under a tenth. Three carbon films read 0.8 to 1.5 at room temperature, and 0.4 to 0.9 at 100 K.", "cautions": ["Some of these results are doubtful; see the notes after them."], "at_300_k_w_per_m_k": 1.26, "along_x_y_and_z_at_300_k_w_per_m_k": [1.06, 1.37, 1.37], "by_temperature_w_per_m_k": {"100 K": 0.361, "150 K": 0.622, "200 K": 0.867, "250 K": 1.08, "300 K": 1.26, "400 K": 1.54, "500 K": 1.72, "600 K": 1.84}, "notes_on_the_results": {"cautions": ["In this cell, halving or doubling the Gaussian changes the value at 100 K by 12%."]}}, "notes_on_the_results": {"remarks": ["1 of the 6 melts ended with crystallites or stacked layers, and is left out.", "The cells together hold free molecules, which a real film might lose: 1 C3H6."]}, "run_times": ["r²SCAN+rVV10 relaxation, perturbation theory and Allen–Feldman sums in our DFT code (121 atoms): 433 s on 16 vCPUs (AMD EPYC)."]}